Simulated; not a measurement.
{"formula": "CaAl2O4", "space_group": "P2_1/m", "property": "point defect", "of": {"defect": "Al vacancy", "site": ["Al", "2e", 0.8442, 0.25, 0.8877]}, "method": {"name": "r²SCAN supercell at one k-point, searched from several starting structures in PBEsol, corrected for its size, and set against HSE06's band edges", "program": "VASP 6.6.1, with our DFT code for the band edges and the permittivity, and pydefect 0.10.1 for the correction", "known_error": "This sort of defect wasn't checked systematically, but donors' levels deeper than 0.1 eV were 0.4 eV from measured ones on average, and anion vacancies' 0.6 eV; formation energies were 0.5 eV off for Schottky and Frenkel pairs, nearly all in halides, and a like calculation of neutral oxygen vacancies was 0.8 eV off."}, "notes": ["Each charge's spin was chosen at a k-point that splits degenerate levels, and in PBEsol unless another came close there, so a higher one may be the true one. Only the nearest neighbours are listed, so longer bonds may be left out.", "The remaining notes are on the crystal's structure and ground state.", "The gap in r²SCAN is typically 20 to 30% too narrow, by our tests."], "caution": "Some of these results are doubtful; see the notes after them.", "values": {"stable_charges": null, "transition_levels": null, "formation_energy_with_fermi_level_at_valence_band_top_eV": null, "formation_energy_with_fermi_level_in_mid_gap_eV": null}, "structure": {"cell": {"a": 5.559, "b": 3.762, "c": 7.052, "beta": 101.4}, "sites": [["Ca", "2e", 0.2312, 0.25, 0.4282], ["Al", "2e", 0.3464, 0.25, 0.8712], ["Al", "2e", 0.8442, 0.25, 0.8877], ["O", "2e", 0.0424, 0.25, 0.6969], ["O", "2e", 0.1433, 0.25, 0.0746], ["O", "2e", 0.5568, 0.25, 0.6934], ["O", "2e", 0.6421, 0.25, 0.0715]], "relaxed_in": "r²SCAN", "starting_structure": "a calculated one from the Materials Project"}, "ground_state": {"method": "r²SCAN", "program": "our DFT code", "energy_above_hull_meV_per_atom": 0, "magnetic_order": "none"}, "notes_on_the_results": {"notes": ["Charges from +3 to −3 were calculated, in a supercell of 112 atoms whose images lie 11.0 Å apart. There, at one mean-value k-point, away from Γ, VASP relaxed 64 defect structures with PBEsol, and then, with r²SCAN, the best at each charge that the defect held. A relaxation stops, often at its first step in the second functional, once it is predicted to gain under 4 meV more in the first or 8 meV in the second, and that gain is counted. One that runs out of steps may have up to 50 meV left. The size correction (after Kumagai and Oba) uses a static permittivity of 8.9 to 10.4 by axis. Of two sites it is on the one that is lowest at a charge of −3, by 1.23 eV in PBEsol. Its other charges were started only there, and on another site its levels may differ.", "The band edges are HSE06's, by our DFT code, 6.9 eV apart. Aligned by the mean electrostatic potential, HSE06's valence-band top lies 0.81 eV below r²SCAN's, and its conduction-band bottom 0.36 eV above r²SCAN's, whose gap is 5.71 eV with the supercell's settings. Unless it is said below, a deep level stays put while those edges move, so its depth changes by that edge's shift.", "The defect's levels aren't settled, since at a charge of +1 a run didn't finish or didn't settle.", "The study goes on without counting those runs of the defect, so none of the numbers below is settled. As the Fermi level rises through the gap, the defect's charge goes from +2 to +1, then −2, then −3. (+2/+1) lies 0.43 eV above the valence-band top and 6.45 eV below the conduction-band bottom. (+1/−2) isn't settled: at a charge of −1, a further hole may well be held like the one before it, but this method can't show by how much. The charge of +1 may not be stable at all, since the state at a charge of −1 may lie lower. (−2/−3) lies 3.26 eV above the valence-band top and 3.62 eV below the conduction-band bottom: its hole traps itself on a single O (one with 3 Al neighbours). That comes from the closed shell's own orbital, counted from the band edge, which avoids the self-interaction that spreads such a carrier. This level moves with that edge, so HSE06's shift is no part of its depth.", "At a charge of −3, its 6 nearest O (at first 1.88 to 1.91 Å away) move about 0.2 Å outwards. At a charge of +1, with two unpaired electrons and 68% of the atoms' spin on two O, one O atom nearby moves 1.9 Å, into the empty site, and then has 1 O at 1.39 Å. At a charge of +2, with one unpaired electron and 63% of the atoms' spin on one O, one O atom nearby moves 1.8 Å, into the empty site, and then has 1 O at 1.39 Å. At a charge of −2 the defect has the trapped hole. 84% of its orbital is on one O. The O's 3 bonds to Al, of 1.82 to 1.87 Å, lengthen by 0.13 Å.", "Formation energy, not settled: 0.46 eV with the Fermi level in mid-gap (4.55 eV at the valence-band top and −9.86 eV at the conduction-band bottom), under the conditions of growth that favour the defect most, with a chemical potential, counted from the element at 0 K, of −6.75 eV for Al, in equilibrium with O₂ gas at 1000 K and 1 bar and solid Ca₅Al₆O₁₄ from the Materials Project. Under the conditions that favour it least, it costs 6.75 eV more. Where the energy is below zero, the defect would form until it had moved the Fermi level.", "At a charge of −2 the defect can capture an electron from the conduction-band bottom, which frees 3.62 eV. Its luminescence isn't settled, since its levels aren't, so these numbers are only for information. The atoms then move, by 1.5 amu^½ Å in mass-weighted distance, and give 1.40 eV to phonons, so the emission peaks at 2.22 eV. Of that relaxation, 0.39 eV is the correction for the cell's size, mostly for the ions' polarisation beyond it. The motion and its forces are only those within the cell. By the forces that set off that motion, the phonons' mean energy is 75 meV, and so the Huang–Rhys factor is 19. That makes the band 0.76 eV wide at half its height in the cold, and 0.80 eV at 300 K. The two states' parabolas cross 0.88 eV up, which is the classical barrier to capture without light. Any error in HSE06's gap passes into these energies.", "At a charge of +1 at least one starting structure didn't settle, or rearranged the whole cell, and is left out. At a charge of −1 or above, the vacancy's holes can bond the anions around it in many ways. So further starting structures brought those anions together, or moved one towards the empty site. The most promising new structures, if any, were also relaxed in r²SCAN, and count where it finds them clearly lower. A still lower one isn't ruled out.", "These further numbers aren't settled. A state at a charge of −1 isn't counted, since this method can't put a further, loosely held hole on the same footing as the trapped first one. If it is counted, then by r²SCAN's own states, at +3, +2, +1, 0, −1, −2 and −3, without the trapped one, (+1/−1) lies 0.81 eV above the valence-band top, and (−1/−2) lies 1.69 eV above the valence-band top."]}, "run_times": {"this_property": ["Our DFT code, r²SCAN single point (14 atoms, 60 k-points): 4 s on 4 vCPUs (AMD EPYC).", "Our DFT code, HSE06 single point with band energies (14 atoms, 36 k-points, bands at 4 k-points): 27 s on 16 vCPUs (AMD EPYC).", "Our DFT code, r²SCAN single point with band energies (14 atoms, 128 k-points, bands at 4 k-points): 10 s on 4 vCPUs (AMD EPYC).", "Our DFT code, r²SCAN DFPT Γ-point phonons, permittivity and Born charges with their ground state (14 atoms, 60 k-points, further k-points of its own for the field's response): 17 s on 16 vCPUs (AMD EPYC).", "pydefect, finite-size charge corrections, 76 runs: 2 to 5 s each on 4 vCPUs, summing to 3.1 min.", "Its runs, timed or not, include those on the perfect crystal, and any on an element, but not those behind its hull of competing phases."]}}